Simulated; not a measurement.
{"formula": "Ti3AlN", "space_group": "C2/m", "property": "relaxed structure and formation energy", "method": {"name": "r²SCAN", "program": "dft", "known_error": "On compounds other than oxides and halides in our tests, it missed measured formation enthalpies by 0.06 eV per atom and volumes by 1.6% on average. Its competing phases and elements may have used any of our builds. Put on one zero, their energies agreed within 0.13 meV per atom in nine of ten, but about one magnetic run in fifty ended in another state."}, "notes": ["A learned potential took the relaxation's first steps, and DFT finished it. No distortion of lower symmetry was looked for, except any that an order of spins or orbitals brings, so the crystal may be unstable against one.", "The hull is built from a list of measured and predicted phases of these elements, in the same method. Most of those were relaxed by a learned potential and then loosely by DFT, which in a few left the potential's cell as it was.", "In our tests the cohesive energies of 22 transition metals missed by 0.4 eV per atom on average, and a compound carries its elements' errors in proportion.", "The states at the Fermi level are averaged over about 0.1 eV.", "A label such as Ti1 counts that element's sites, in the structure's order.", "The formation energy is relative to ω-Ti (lower in r²SCAN than its usual form), fcc Al and N₂ molecules."], "caution": "Some of these results are doubtful; see the notes after them.", "values": {"formation_energy_eV_per_atom": -1.016, "energy_above_hull_meV_per_atom": 71, "cohesive_energy_eV_per_atom": 5.5, "band_gap_eV": 0.0, "states_at_fermi_level_per_eV_per_atom": 0.43, "unenhanced_sommerfeld_coefficient_mJ_per_K2_per_mol_of_atoms": 1.01, "density_g_per_cm3": 4.4, "volume_Å3_per_atom": 13.94, "magnetic_order": "none", "dimensions_of_bonding": 3, "is_polar": false, "nearest_neighbours_Å": {"Ti–N": 2.05, "Al–Al": 2.68}, "neighbours": {"Ti1": "2 N at 2.05 and 2.08 Å (91° apart), 3 Al (2 at 2.74 and 1 at 3.03 Å) and 9 Ti at 2.89 to 3.08 Å", "Ti2": "1 N at 2.06 Å, 5 Al (2 at 2.69, 1 at 2.87 and 2 at 2.98 Å) and 7 Ti at 2.78 to 3.08 Å", "Ti3": "3 N (1 at 2.05 and 2 at 2.09 Å), 11 Ti at 2.80 to 3.23 Å and 1 Al at 2.90 Å", "Al": "3 Al (1 at 2.68 and 2 at 3.25 Å) and 9 Ti at 2.69 to 3.03 Å", "N": "6 Ti at 2.05 to 2.09 Å [NTi₆ octahedron, angles 85 to 95°]"}, "lowest_mixture_of_other_formulas": [{"formula": "Ti6Al2N", "space_group": "P-3m1", "share_of_atoms": 0.45, "formation_energy_eV_per_atom": -0.727, "structure_is_by_analogy": true}, {"formula": "Ti2AlN", "space_group": "P6_3/mmc", "share_of_atoms": 0.4, "formation_energy_eV_per_atom": -1.288, "structure_is_from": "the Materials Project"}, {"formula": "Ti2N", "space_group": "P4_2/mnm", "share_of_atoms": 0.15, "formation_energy_eV_per_atom": -1.458, "structure_is_from": "the Materials Project"}], "energy_above_that_mixture_meV_per_atom": 45}, "structure": {"cell": {"a": 9.635, "b": 4.16, "c": 7.599, "beta": 113.77}, "sites": [["Ti", "4i", 0.109, 0, 0.1974], ["Ti", "4i", 0.1332, 0, 0.6659], ["Ti", "4i", 0.356, 0, 0.058], ["Al", "4i", 0.3917, 0, 0.5687], ["N", "4i", 0.1232, 0, 0.9319]], "relaxed_in": "r²SCAN", "before_relaxation": {"source": "a calculated one from the Alexandria database", "space_group": "C2/m", "cell": {"a": 9.674, "b": 4.181, "c": 7.641, "beta": 113.99}, "sites": [["Ti", "4i", 0.1091, 0, 0.1971], ["Ti", "4i", 0.1331, 0, 0.6663], ["Ti", "4i", 0.3563, 0, 0.0585], ["Al", "4i", 0.391, 0, 0.5685], ["N", "4i", 0.1233, 0, 0.9322]]}}, "notes_on_the_results": {"notes": ["Through its 2 N, Ti1 shares an edge with 1 Ti, and corners with 8 Ti (Ti–N–Ti 90 to 179°). Through its 1 N, Ti2 shares corners with 5 Ti (Ti–N–Ti 89 to 179°). Through its 3 N, Ti3 shares edges with 2 Ti, and corners with 11 Ti (Ti–N–Ti 89 to 179°). That count leaves out Al.", "The crystal lies 71 meV per atom above another structure of this formula, one built by analogy with a form of Hf₃AlN, in space group Cmcm. That structure has a formation energy of −1.087 eV per atom and 13.8 Å³ per atom, and is listed with 10 atoms in its primitive cell. On its own mesh of k-points, that structure's gap is zero in r²SCAN.", "Another structure of this formula, one from the Materials Project in space group Pm-3m, lies 16 meV per atom below the crystal.", "No lower state came from starting with parallel or opposed spins."]}, "run_times": {"relaxation_and_ground_state": ["The learned potential PET-MAD, first guess at the structure, which DFT may not use (10 atoms): 13 s on 4 vCPUs (AMD EPYC).", "r²SCAN single point, 3 runs (10 atoms): from 10 s (240 k-points, light settings) to 17 s (72 k-points, spin-polarised) on 4 vCPUs (AMD EPYC), summing to 39 s.", "r²SCAN single point, 9 runs: from 6 s (10 atoms, 720 k-points) to 24 s (20 atoms, 120 k-points, spin-polarised, light settings) on 16 vCPUs (AMD EPYC), summing to 1.9 min.", "r²SCAN relaxation (10 atoms, 288 k-points, 6 steps): 15 s on 16 vCPUs (AMD EPYC).", "r²SCAN single point with band energies (10 atoms, 360 k-points, bands at 418 k-points): 11 s on 16 vCPUs (AMD EPYC).", "Together these used 41 vCPU-minutes."]}}